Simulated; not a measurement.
{"formula": "CsTl2BrF2", "space_group": "P2_1/m", "property": "refractive index and optical absorption", "method": {"name": "r²SCAN+rVV10 by independent particles, moved to HSE06's gap, without excitons, local fields, phonons or spin–orbit coupling", "program": "dft", "known_error": "In our tests on 54 crystals with direct gaps over 1.2 eV, it missed the refractive index measured below the gap by 3% on average, while Abbe numbers were about a quarter too high, and absorption near the edge was often only half the measured."}, "notes": ["If p, d or f levels of Tl form a band edge, spin–orbit coupling mixes them, which can brighten a weak or forbidden transition, though not one that parity forbids, and can shrink the spread between polarisations.", "The onsets share the error of HSE06's gap. In our tests on ten halides of Tl or Pb, HSE06 without spin–orbit coupling missed the measured gap by 0.3 eV on average, either way.", "In our tests on five halides of Tl or Pb, HSE06's gap with the coupling was 0.4 to 1.0 eV narrower than the measured one.", "Coordinates of k are in the reciprocal axes of the conventional cell.", "The remaining notes are on the crystal's structure and ground state.", "Without spin–orbit coupling, the gap in r²SCAN+rVV10 of a halide of Tl or Pb is typically about 10% too narrow.", "With spin–orbit coupling a gap in r²SCAN+rVV10 is usually too narrow, so it needn't be nearer the real one than the gap without."], "caution": "Some of these results are doubtful; see the notes after them.", "structure": {"cell": {"a": 7.344, "b": 6.288, "c": 7.794, "beta": 105.05}, "sites": [["Cs", "2e", 0.1882, 0.25, 0.4553], ["Tl", "2e", 0.088, 0.25, 0.9578], ["Tl", "2e", 0.5994, 0.25, 0.1448], ["Br", "2e", 0.6657, 0.25, 0.7492], ["F", "4f", 0.1451, 0.5085, 0.7517]], "relaxed_in": "r²SCAN+rVV10", "starting_structure": "a calculated one from the Alexandria database"}, "values": {"refractive_index_at_long_wavelengths": 1.92, "electronic_permittivity": 3.7, "refractive_index_at_589_nm": 2.0, "refractive_index_at_589_nm_by_polarisation": {"at 10° from c": 1.96, "along b": 1.97, "at 25° from a": 2.05}, "birefringence_at_long_wavelengths": 0.072, "birefringence_at_589_nm": 0.09, "abbe_number": 18, "onset_of_direct_absorption_at_1_per_μm_eV": 4.26, "onset_above_band_gap_eV": 0.21, "onset_of_direct_absorption_at_10_per_μm_eV": 4.45, "direct_absorption_at_589_nm_per_μm": 0, "efficiency_of_an_ideal_solar_cell_0.5_μm_thick_by_direct_absorption_percent": 0.0}, "ground_state": {"method": "r²SCAN+rVV10", "program": "dft", "energy_above_hull_meV_per_atom": 35, "magnetic_order": "none"}, "notes_on_the_results": {"notes": ["Every transition is moved up by 0.50 eV, which makes the least direct gap 4.26 eV, as in HSE06. The band gap in HSE06 is 4.05 eV, and without phonons nothing is absorbed between the two.", "The transition across r²SCAN+rVV10's least direct gap, at a point near k = (0.07, 0.21, −0.48), is weak: its Kane energy 2|p|²/m is 0.97 eV, as a mean over polarisations. The first transition at that point whose mean Kane energy is 1 eV or more lies 0.40 eV higher.", "Some polarisation reaches 1 per μm at 4.26 eV, and at 4.34 eV all of them do, a spread of 0.08 eV. The first polarisation lies at 9° from a and the last at 27° from c, 87° apart.", "Up to 11 eV, the mean ε₂, smoothed by 0.1 eV, has peaks of 5.3 at 4.9 eV, 5.0 at 5.8 eV and 2.4 at 9.4 eV.", "Spin–orbit coupling, which is left out, narrows the least direct gap by 0.17 eV, and may move the onsets by as much."]}, "run_times": {"this_property": ["HSE06 single point with band energies (12 atoms, 18 k-points, bands at 8 k-points): 10 s on 16 vCPUs (AMD EPYC).", "r²SCAN+rVV10 single point with independent-particle optics (12 atoms, 54 k-points, 118 bands, k·p interpolation between the k-points): 1.9 min on 4 vCPUs (Intel Xeon).", "r²SCAN+rVV10 single point with independent-particle optics (12 atoms, 54 k-points, 1 k-point for the optics, 31 empty bands): 58 s on 4 vCPUs (Intel Xeon).", "Together these used 14 vCPU-minutes."]}}